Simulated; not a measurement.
{"formula": "La6Co3Ga", "space_group": "P2_1/m", "property": "plasma frequency and Fermi velocity", "method": {"name": "r²SCAN", "program": "The DFT code and BoltzTraP2 26.3.1", "known_error": "In our tests on 28 metals, its plasma frequencies missed the measured ones by 13% in the median and were mostly too high, most of all in the magnets Fe and FeSn, at 1.7 and 2.6 times the measured."}, "notes": ["BoltzTraP2 interpolated the bands from 5810 irreducible k-points. The sums over the Fermi surface are at 300 K, without spin–orbit coupling. The plasma frequency is Drude's, unscreened. All electrons are taken to have one mean free path λ, which isn't calculated. Correlations that make electrons heavier are left out.", "The remaining notes are on the crystal's structure and ground state.", "r²SCAN puts the magnetic metals Cr, Fe and Co too low in energy beside many of their compounds, so one that has been made can seem unstable, most of all where that element is among its competing phases."], "structure": {"cell": {"a": 11.776, "b": 3.979, "c": 12.435, "beta": 108.79}, "sites": [["La", "2e", 0.0426, 0.25, 0.401], ["La", "2e", 0.099, 0.25, 0.9335], ["La", "2e", 0.3621, 0.25, 0.5356], ["La", "2e", 0.583, 0.25, 0.9153], ["La", "2e", 0.716, 0.25, 0.2291], ["La", "2e", 0.7884, 0.25, 0.7483], ["Co", "2e", 0.0408, 0.25, 0.1649], ["Co", "2e", 0.3404, 0.25, 0.9106], ["Co", "2e", 0.8156, 0.25, 0.5071], ["Ga", "2e", 0.4472, 0.25, 0.3009]], "relaxed_in": "r²SCAN", "starting_structure": "a guess, made by putting other elements into a known structure and scaling its cell"}, "values": {"plasma_frequency_eV": 1.67, "rms_fermi_velocity_1e5_m_per_s": 1.95, "resistivity_times_mean_free_path_1e-16_ohm_m2": 38.7, "lowest_plasma_frequency_eV": 1.31, "highest_plasma_frequency_eV": 2.01, "resistivity_times_mean_free_path_along_best_axis_1e-16_ohm_m2": 31.6, "resistivity_times_mean_free_path_along_worst_axis_1e-16_ohm_m2": 53.0}, "ground_state": {"method": "r²SCAN", "program": "dft", "energy_above_hull_meV_per_atom": 149, "magnetic_order": "none"}, "notes_on_the_results": {"notes": ["The plasma frequency is 2.01 eV along b, 1.63 along [10−1] and 1.31 at 3° from [101], with a root mean square of 1.67. On their own k-mesh, these sums have 0.78 states per eV and atom at the Fermi level.", "The resistivity times λ is 31.6 × 10⁻¹⁶ Ω m² along b, 37.0 at 4° from [10−1] and 53.0 at 8° from [101], with a harmonic mean of 38.7."]}, "run_times": {"this_property": ["r²SCAN single point with band energies, 20 runs (20 atoms, 90 k-points): from 57 s (bands at 44 k-points) to 5.3 min (bands at 784 k-points) on 16 vCPUs, summing to 58 min.", "BoltzTraP2, band interpolation and Boltzmann transport, 5 runs (20 atoms, 12 bands): from 2 s (293 irreducible k-points) to 18 s (2,075 irreducible k-points) on 4 vCPUs (AMD EPYC), summing to 30 s.", "BoltzTraP2, band interpolation and Boltzmann transport (20 atoms, 12 bands, 5,810 irreducible k-points): 96 s on 32 vCPUs (AMD EPYC).", "Together these used 16 vCPU-hours."]}}